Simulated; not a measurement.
{"formula": "La2Fe5B4", "space_group": "Fmmm", "property": "electric field gradients and quadrupole couplings", "method": {"name": "r²SCAN", "program": "dft", "known_error": "In our tests on 74 crystals, none a known magnet or with a U, 83 quadrupole couplings lay typically 10% from the measured ones, but small ones can be far off, and in four salts with nearly degenerate d orbitals Fe's Mössbauer splittings were mostly 1.6 to 3 times too large."}, "notes": ["The gradients are for atoms at rest. Vzz is the tensor's principal value of largest size. A coupling is the size of eQVzz/h, for the isotope's tabulated quadrupole moment Q (Stone, IAEA, INDC(NDS)-0833, 2021). A site's number counts its element's sites in the structure's order.", "At La, Fe1, Fe2 and Fe3, a coarser mesh of k-points may change the gradient by up to a quarter, or by 0.04 × 10²¹ V/m² where it is small.", "The gradients are those of the magnetic state, whose order, uneven filling of the orbitals or slight distortion can give a site a gradient or an asymmetry that the structure's symmetry forbids. Where it makes a site's atoms differ, the largest is given. An NQR line leaves out the hyperfine field of that order, which would split it.", "The remaining notes are on the crystal's structure and ground state.", "r²SCAN puts the magnetic metals Cr, Fe and Co too low in energy beside many of their compounds, so one that has been made can seem unstable, most of all where that element is among its competing phases.", "r²SCAN can give a metal moments that are too large, or that the real one lacks, and can choose the wrong order."], "caution": "The crystal's structure or ground state is in some doubt; see the notes after the results.", "values": {"sites": {"La": {"Vzz_1e21_V_per_m2": -24.3, "asymmetry": 0.54, "isotope": "139La", "quadrupole_coupling_size_MHz": 121, "highest_NQR_line_MHz": 25.1}, "Fe1": {"Vzz_1e21_V_per_m2": 6.63, "asymmetry": 0.5}, "Fe2": {"Vzz_1e21_V_per_m2": 7.98, "asymmetry": 0.61}, "Fe3": {"Vzz_1e21_V_per_m2": 2.8, "asymmetry": 0.08}, "B": {"Vzz_1e21_V_per_m2": 0.55, "asymmetry": 0.02, "Vzz_axis": "at 86° to its shortest bond (to Fe)", "isotope": "11B", "quadrupole_coupling_size_MHz": 0.542, "highest_NQR_line_MHz": 0.271}}}, "structure": {"cell": {"a": 5.248, "b": 9.832, "c": 10.959}, "sites": [["La", "8i", 0, 0, 0.3498], ["Fe", "4a", 0, 0, 0], ["Fe", "8e", 0.25, 0.25, 0], ["Fe", "8f", 0.25, 0.25, 0.25], ["B", "16m", 0, 0.1664, 0.1319]], "relaxed_in": "r²SCAN", "starting_structure": "a calculated one from the Alexandria database"}, "ground_state": {"method": "r²SCAN", "program": "dft", "energy_above_hull_meV_per_atom": 104, "magnetic_order": "ferrimagnetic"}, "notes_on_the_results": {"notes": ["Among the atoms of B, Vzz lies along 2 different directions.", "By Löwdin's projections, B's p orbital along the axis of Vzz holds 0.90 electrons, and the two across it 0.94 each on average. These counts move charge from anions to cations, so they compare only between sites with like neighbours, and to about 0.03 electron. In our tests an imbalance of under 0.2 electron followed the gradient poorly.", "The remaining notes are on the crystal's structure and ground state.", "Another structure of this formula, one built by analogy with a form of La₂Ni₅B₄, in space group C2/m, lies 6 meV per atom below the crystal."]}, "run_times": {"this_property": ["r²SCAN single point with electric field gradients, 2 runs (11 atoms, spin-polarised): 36 s (768 k-points) and 1.7 min (1,372 k-points) on 16 vCPUs (AMD EPYC).", "r²SCAN single point (11 atoms, 768 k-points, spin-polarised): 44 s on 16 vCPUs (AMD EPYC).", "Together these used 49 vCPU-minutes."]}}